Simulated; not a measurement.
{"formula": "Mg3V2O8", "space_group": "R-3m", "property": "point defect", "of": {"defect": "interstitial O"}, "method": {"name": "r²SCAN supercell at one k-point, searched from several starting structures in PBEsol, relaxed in VASP, given its energies by single points in our DFT code, corrected for its size, and set against HSE06's band edges", "program": "VASP 6.6.1 for the supercells' structures, with our DFT code for their energies, our DFT code for the band edges and the permittivity, and pydefect 0.10.1 for the correction", "known_error": "This sort of defect wasn't checked systematically, but donors' levels deeper than 0.1 eV were 0.4 eV from measured ones on average, and anion vacancies' 0.6 eV; formation energies were 0.5 eV off for Schottky and Frenkel pairs, nearly all in halides, and a like calculation of neutral oxygen vacancies was 0.8 eV off. All those tests but the oxygen vacancies' had VASP's energies for the supercells, and not our DFT code's. The cells weren't relaxed again in our DFT code, which would usually change the energies only slightly. A capture's relaxation and emission peak are more sensitive to that."}, "notes": ["Charges from +4 to −2 were calculated, in a supercell of 78 atoms whose images lie 9.8 Å apart. There, at one mean-value k-point, away from Γ, VASP relaxed 25 defect structures with PBEsol, and then, with r²SCAN, the best at each charge that the defect held. A relaxation stops, often at its first step in the second functional, once it is predicted to gain under 4 meV more in the first or 8 meV in the second, and that gain is counted. One that runs out of steps may have up to 50 meV left. The size correction (after Kumagai and Oba) uses a static permittivity of 8.4 to 9.3 by axis.", "O₂ is taken as no richer than at 1000 K and 1 bar, and all else is at 0 K.", "The remaining notes are on the crystal's structure and ground state.", "In our tests on thirteen oxides of pentavalent V, the gap in r²SCAN was from 13% narrower than the measured one to 30% wider, and more often wider."], "caution": "Some of these results are doubtful; see the notes after them.", "values": {"host_band_gap_eV": 4.98, "stable_charges": [3, 2, 1, 0, -1, -2], "transition_levels": [{"charges": "+3/+2", "above_valence_band_eV": 0.06, "below_conduction_band_eV": 4.92}, {"charges": "+2/+1", "above_valence_band_eV": 0.6, "below_conduction_band_eV": 4.38}, {"charges": "+1/0", "above_valence_band_eV": 1.74, "below_conduction_band_eV": 3.24}, {"charges": "0/-1", "above_valence_band_eV": 3.71, "below_conduction_band_eV": 1.26}, {"charges": "-1/-2", "above_valence_band_eV": 3.84, "below_conduction_band_eV": 1.14}], "formation_energy_with_fermi_level_at_valence_band_top_eV": {"+3": 1.04, "+2": 1.1, "+1": 1.7, "0": 3.44, "-1": 7.15, "-2": 10.98}, "formation_energy_with_fermi_level_in_mid_gap_eV": 3.44, "growth_for_these_energies": {"favours_the_defect": "most", "chemical_potentials_from_elements_at_0_K_eV": {"O": -1.1}, "in_equilibrium_with": ["O₂ gas at 1000 K and 1 bar"]}, "opposite_growth": {"chemical_potentials_from_elements_at_0_K_eV": {"O": -2.57}, "in_equilibrium_with": ["solid MgO from the Materials Project", "solid MgVO₃ from the Materials Project"], "adds_to_formation_energy_eV": 1.47}, "unpaired_electrons": {"+3": 1, "+2": null, "+1": 1, "0": 0, "-1": 1, "-2": 0}, "capture_of_a_carrier": {"charge_before": 1, "captures": "electron", "zero_phonon_line_eV": 3.24, "relaxation_energy_eV": 0.96, "mean_phonon_energy_meV": 82, "huang_rhys_factor": null, "classical_barrier_to_nonradiative_capture_eV": 1.35, "emission_peak_if_radiative_eV": 2.28, "emission_width_at_300_K_eV": 0.69}}, "structure": {"cell": {"a": 5.992, "c": 13.728}, "sites": [["Mg", "9d", 0.5, 0, 0.5], ["V", "6c", 0, 0, 0.3759], ["O", "6c", 0, 0, 0.2445], ["O", "18h", 0.154, 0.846, 0.5824]], "relaxed_in": "r²SCAN", "starting_structure": "a calculated one from the Materials Project"}, "ground_state": {"method": "r²SCAN", "program": "our DFT code", "energy_above_hull_meV_per_atom": 19, "magnetic_order": "none"}, "notes_on_the_results": {"notes": ["Aligned by the mean electrostatic potential, HSE06's valence-band top lies 0.74 eV below r²SCAN's, and its conduction-band bottom 0.54 eV above r²SCAN's, whose gap is 3.69 eV with the supercell's settings. Unless it is said below, a deep level stays put while those edges move, so its depth changes by that edge's shift.", "The formation energies and levels are from single points in our DFT code with r²SCAN, at the same k-point, on the structures that VASP relaxed: the perfect cell's and the defect's at charges of +4, +3, +2, +1, 0, −1 and −2, and also as the trapped hole distorts it. The elements' energies are our DFT code's too, as the chemical potentials are. The structures, the spins, the orbitals that decide which states count and the relaxation that follows a capture are VASP's. So are r²SCAN's own gap and band edges above, and the energy by which the perfect crystal traps a carrier, which therefore compares only roughly with the energies here.", "At a charge of −2, it has 2 V at 1.85 to 1.89 Å, 2 Mg at 2.03 to 2.08 Å and 2 O at 2.16 to 2.24 Å. At a charge of −1, with one unpaired electron and 79% of the atoms' spin on two O, it has 2 V at 1.85 to 2.21 Å, 1 Mg at 2.00 Å and 2 O at 2.02 to 2.24 Å, and one O atom has moved 1.0 Å away from it. At a charge of 0, it has 1 O at 1.41 Å. At a charge of +1, with one unpaired electron and 66% of the atoms' spin on two O, it has 1 O at 1.37 Å. At a charge of +2, it has 2 O at 1.46 Å.", "From its element at 0 K, whatever else that would form, it costs 1.10 eV less.", "At a charge of +1 the defect can capture an electron from the conduction-band bottom, which frees 3.24 eV. The atoms then move, by 6.2 amu^½ Å in mass-weighted distance, and give 0.96 eV to phonons, so the emission peaks at 2.28 eV. Of that relaxation, 0.35 eV is the correction for the cell's size, mostly for the ions' polarisation beyond it. The motion and its forces are only those within the cell. By the forces that set off that motion, the phonons' mean energy is 82 meV, and so the Huang–Rhys factor is 12. That makes the band 0.66 eV wide at half its height in the cold, and 0.69 eV at 300 K. The two states' parabolas cross 1.4 eV up, which is the classical barrier to capture without light. Any error in HSE06's gap passes into these energies. Stiff modes rule the phonons' mean energy, and far softer ones the atoms' motion, so that Huang–Rhys factor can't be trusted. The electron is taken from its band's edge, though by this method it first traps itself in this crystal, by 0.84 eV, which would lower the zero-phonon line by as much. In our tests in GaN, this method's emission peaks were 0.15 to 0.9 eV too low.", "The spin isn't settled, since with two unpaired electrons the charge of +2 lies only about 0.04 eV higher than with none. That near the valence-band top, and at so high a charge, (+3/+2) may not lie in the gap at all, given the error of the correction for the cell's size.", "With the Fermi level at the valence-band top, the formation energy is 3.40 eV at a charge of +4. By these runs that charge is never stable, and in a larger cell the defect may not keep it.", "The size correction reaches 2.2 eV, so the energy at a charge of +3 is less sure. The level (+3/+2) lies inside r²SCAN's own valence band, and would leave the gap if it moved with that edge to HSE06's. The level (+2/+1) lies inside r²SCAN's own valence band, and would leave the gap if it moved with that edge to HSE06's. By this method, the last hole at a charge of +3 and +2 is bound hardly more deeply, if at all, than one that traps itself in the perfect crystal, which gains 0.52 eV with its self-interaction avoided. So it may belong or pass to the host, and those charges may not be stable. The charge −1 is stable by only 0.06 eV, which is within this method's error, so it may not be stable at all. Its structure at a charge of +3 isn't described here, and may differ by bonds that are broken or made. Each charge's spin was chosen at a k-point that splits degenerate levels, and in PBEsol unless another came close there, so a higher one may be the true one. Only its likeliest places were calculated, so a lower one may have been missed. Only the nearest neighbours are listed, so longer bonds may be left out. In such a compound of V, HSE06's gap may be too wide as well as too narrow, and the levels' depths err with it. The edges' error also passes into the formation energies of charged states, and of those with a shallow or localised carrier.", "The remaining notes are on the crystal's structure and ground state.", "The crystal lies 19 meV per atom above another structure of this formula, one from the Materials Project in space group Cmce."]}, "run_times": {"this_property": ["Our DFT code, r²SCAN single point (13 atoms, 4×4×4 k-mesh): 5 s on 4 vCPUs (AMD EPYC).", "Our DFT code, HSE06 single point with band energies (13 atoms, 50 k-points, bands at 4 k-points): 32 s on 16 vCPUs (AMD EPYC).", "Our DFT code, r²SCAN single point with band energies (13 atoms, 5×5×5 k-mesh, bands at 4 k-points): 6 s on 4 vCPUs (AMD EPYC).", "Our DFT code, r²SCAN DFPT Γ-point phonons, permittivity and Born charges with their ground state (13 atoms, 4×4×4 k-mesh, further k-points of its own for the field's response): 18 s on 16 vCPUs (AMD EPYC).", "pydefect, finite-size charge corrections, 40 runs: 2 to 8 s each on 4 vCPUs, summing to 2.2 min.", "Our DFT code, r²SCAN single point, 9 runs (1 k-point): from 12 s (78 atoms) to 52 s (79 atoms, spin-polarised, charged cell) on 4 vCPUs (Intel Xeon), summing to 4.9 min.", "Our DFT code, r²SCAN single point with band energies (13 atoms, 5×5×5 k-mesh, bands at 16 k-points): 11 s on 4 vCPUs (Intel Xeon).", "Its runs, timed or not, include those on the perfect crystal, and any on an element, but not those behind its hull of competing phases."]}}